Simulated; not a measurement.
{"formula": "B2S3", "space_group": "Cc", "property": "relaxed structure and formation energy", "method": {"name": "r²SCAN", "program": "dft", "known_error": "On compounds other than oxides and halides in our tests, it missed measured formation enthalpies by 0.06 eV per atom and volumes by 1.6% on average. Its competing phases and elements may have used any of our builds. Put on one zero, their energies agreed within 0.13 meV per atom in nine of ten, but about one magnetic run in fifty ended in another state."}, "notes": ["A learned potential took the relaxation's first steps, and DFT finished it. No distortion of lower symmetry was looked for, except any that an order of spins or orbitals brings, so the crystal may be unstable against one.", "The hull is built from a list of measured and predicted phases of these elements, in the same method. Most of those were relaxed by a learned potential and then loosely by DFT, which in a few left the potential's cell as it was.", "A label such as B1 counts that element's sites, in the structure's order.", "The gap in r²SCAN is typically 20 to 30% too narrow, by our tests."], "values": {"formation_energy_eV_per_atom": -0.419, "energy_above_hull_meV_per_atom": 80, "cohesive_energy_eV_per_atom": 4.67, "band_gap_eV": 2.4, "gap_is_direct": false, "least_direct_gap_eV": 2.63, "density_g_per_cm3": 2.75, "volume_Å3_per_atom": 14.25, "magnetic_order": "none", "dimensions_of_bonding": 3, "is_polar": true, "nearest_neighbours_Å": {"B–S": 1.85}, "neighbours": {"B1": "4 S at 1.86 to 1.99 Å", "B2": "4 S (1 at 1.85, 2 at 1.97 and 1 at 1.98 Å)", "S1": "3 B (1 at 1.97, 1 at 1.98 and 1 at 1.99 Å)", "S2": "2 B at 1.85 and 1.86 Å (112° apart)", "S3": "3 B (1 at 1.93, 1 at 1.96 and 1 at 1.97 Å)"}, "lowest_mixture_of_other_formulas": [{"formula": "BS2", "space_group": "P2_1/c", "share_of_atoms": 0.6, "formation_energy_eV_per_atom": -0.458}, {"formula": "BS", "space_group": "C2/m", "share_of_atoms": 0.4, "formation_energy_eV_per_atom": -0.479, "structure_is_from": "our own calculations"}], "energy_above_that_mixture_meV_per_atom": 47}, "measured": ["Measured on B2S3 (phase not stated): band gap 3.7 eV.", "Measured on B2S3 (phase not stated): cohesive energy 4.4 eV per atom (heats of formation).", "Measured on B2S3 (monoclinic, P21/c): density 1.93 g/cm³.", "Measured on B2S3 (amorphous): density 1.55 g/cm³ (298 K).", "Measured on B2S3 (monoclinic, P21/c): density 1.95 g/cm³ (directly measured density).", "Measured on B2S3 (phase not stated): formation enthalpy -240.6 kJ/mol (298 K).", "Measured on B2S3 (P21/c): volume 20.04 Å³/atom (diffraction)."], "structure": {"cell": {"a": 9.799, "b": 5.571, "c": 6.067, "beta": 120.64}, "sites": [["B", "4a", 0, 0.0605, 0], ["B", "4a", 0.1638, 0.4063, 0.4905], ["S", "4a", 0.0453, 0.4024, 0.1119], ["S", "4a", 0.1914, 0.1027, 0.6319], ["S", "4a", 0.3693, 0.431, 0.1253]], "relaxed_in": "r²SCAN", "before_relaxation": {"source": "a calculated one from the Open Quantum Materials Database", "space_group": "Cc", "cell": {"a": 9.831, "b": 5.575, "c": 6.065, "beta": 120.7}, "sites": [["B", "4a", 0, 0.0607, 0], ["B", "4a", 0.1646, 0.4059, 0.4907], ["S", "4a", 0.0458, 0.4028, 0.1114], ["S", "4a", 0.1911, 0.1026, 0.6328], ["S", "4a", 0.3692, 0.4308, 0.1247]]}}, "notes_on_the_results": {"notes": ["Through its 4 S, each B shares corners with 7 B (B–S–B 106 to 117°).", "The formation energy is relative to α-rhombohedral B and orthorhombic S₈.", "The crystal lies 80 meV per atom above another structure of this formula, one from our own calculations in space group Cm, whose strongest bonds, judged by their lengths, form layers. That structure has a formation energy of −0.500 eV per atom and 25.7 Å³ per atom, and is listed with 15 atoms in its primitive cell. On its own mesh of k-points, that structure's gap is 2.9 eV in r²SCAN.", "Another structure of this formula, a measured one (COD 1510827) in space group P2_1/c, whose strongest bonds, judged by their lengths, form layers, lies 73 meV per atom below the crystal.", "No moments survive from a start with parallel spins.", "The band gap is indirect, from a point near k = (0, 0.21, 0) to a point near k = (0.16, 0, −0.34). The least direct gap lies at a point near k = (0.11, 0.32, −0.01). Here k is in the reciprocal axes of the conventional cell."]}, "run_times": {"relaxation_and_ground_state": ["The learned potential PET-MAD, first guess at the structure, which DFT may not use (10 atoms): 14 s on 4 vCPUs (Intel Xeon).", "r²SCAN single point, 2 runs (10 atoms): 6 s (4×4×4 k-mesh, spin-polarised) and 15 s (288 k-points) on 4 vCPUs (AMD EPYC).", "r²SCAN relaxation (10 atoms, 4×4×4 k-mesh, 5 steps): 11 s on 4 vCPUs (AMD EPYC).", "r²SCAN single point with band energies, 4 runs (10 atoms, 4×4×4 k-mesh): from 5 s (bands at 30 k-points) to 22 s (bands at 116 k-points) on 4 vCPUs (AMD EPYC), summing to 38 s.", "Together these used 5.6 vCPU-minutes."]}}